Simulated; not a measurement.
{"formula": "Ti6Sb2S", "space_group": "P-62m", "property": "optical response and colour of a metal", "method": {"name": "r²SCAN", "program": "dft", "known_error": "In our tests on 21 metals, its reflectance near 633 nm missed the measured one by 4 percentage points in the median, but by 19 to 28 in copper, TiN and AuAl₂, and in an earlier test by 38 in VN."}, "notes": ["The spectrum is that of independent particles, without local fields or spin–orbit coupling. The free electrons' damping isn't calculated, but taken as 0.1 eV. The transitions between bands are smeared by 0.1 eV, and their lifetimes, which would smooth peaks and dips, are left out.", "A reflectance is a flat surface's at normal incidence, and the colour is that of its mirror reflection in daylight. They and ε are means over polarisations. The film is free-standing and has that mean ε, and the sunlight is AM1.5G. The sphere is far smaller than the wavelength, and a value for a range is a mean over photon energy. The dip is the lowest clear local minimum from 390 to 750 nm, and its place is only rough.", "These are the figures of the magnetic order that is given, and can change much with that order. The plasma energy and colour can be far off if the moments are false.", "The lowest plasmon is taken as the first energy at which ε₁ rises through zero with an ε₂ under 2, or under 5 if that zero is sharp. The strongest peak of energy loss can lie far higher."], "caution": "The crystal's structure or ground state is in some doubt; see the notes after the results.", "structure": {"cell": {"a": 7.116, "c": 3.511}, "sites": [["Ti", "3f", 0.2383, 0, 0], ["Ti", "3g", 0.6322, 0, 0.5], ["Sb", "2c", "1/3", "2/3", 0], ["S", "1b", 0, 0, 0.5]], "relaxed_in": "r²SCAN", "starting_structure": "a calculated one from the Alexandria database"}, "values": {"unscreened_plasma_energy_of_free_electrons_eV": 2.0, "least_unscreened_plasma_energy_over_polarisations_eV": 1.71, "polarisation_of_plasmon_and_onset": "along c", "lowest_plasmon_eV": 7.66, "interband_onset_eV": null, "reflectance_percent": {"450 nm": 49, "550 nm": 52, "633 nm": 61, "650 nm": 62}, "permittivity_at_633_nm": {"ε1": -6.7, "ε2": 21}, "dip_in_reflectance": {"wavelength_nm": 410, "reflectance_percent": 46}, "interband_ε2": {"0.5 eV": 65, "0.75 eV": 41, "1 eV": 33, "1.25 eV": 36, "1.5 eV": 39, "2 eV": 20, "3 eV": 13, "5 eV": 11}, "plasmonic_quality_−ε1/ε2_at_633_nm": 0.32, "colour_CIELAB": {"L*": 78, "a*": 6, "b*": 5, "C*": 8}, "sunlight_absorbed_by_an_opaque_piece_percent": 42, "daylight_through_a_10_nm_film_percent": 27, "width_of_hyperbolic_range_eV": 0.0, "absorption_of_a_small_sphere_in_water_um2_per_um3": {"400 to 700 nm": 16, "700 to 1350 nm": 3.7}, "mean_interband_ε2_from_800_to_2500_nm": 40}, "ground_state": {"method": "r²SCAN", "program": "dft", "energy_above_hull_meV_per_atom": 27, "magnetic_order": "ferromagnetic", "kind_of_order_is_decided_in_this_method": false}, "notes_on_the_results": {"notes": ["The free electrons' plasma energy is 2.00 eV (1.7 across c and 2.5 along c). The plasmon is given for light polarised along c, where the crystal conducts best. That polarisation's ε₁ first rises through zero at 0.67 eV, but with an ε₂ of 39 that is too damped to count as a plasmon. The lowest zero that is sharp, or has little loss, is the plasmon at 7.66 eV. By axis, the lowest plasmons are: none under 8 eV (a zero at 2.41 eV is too damped) across c and 7.66 eV (a zero at 0.67 eV is too damped) along c.", "Up to 8 eV, the mean ε₂ of the transitions between bands has local peaks of 12 at 4.8 eV and 8.9 at 6.5 eV. For light polarised along c, the ε₂ of the transitions between bands is already over 1 at 0.3 eV, the lowest energy that is looked at, so no onset is given. A clear window, in which it stays under 1 just above the plasmon, is looked for only where the plasmon lies under 5 eV.", "At 633 nm, by axis, ε is −9.4 + 23i across c and −1.5 + 18i along c. Depending on the polarisation, it reflects 65% across c and 54% along c, a contrast of 11 points.", "Between 0.5 and 5 eV, a small sphere of it in water absorbs with its most prominent peak at 4.08 eV, where its cross-section for each volume is 60 μm² per μm³ and ε is −1.9 + 6.6i for the polarisation that absorbs most. The sphere's plasmon needs ε₁ near −3.5 and a small ε₂.", "From 2.64 eV to 3.33 eV, ε₁ is negative for one polarisation and positive for another, and that is the widest of several such stretches. But to count as hyperbolic it has to be larger in size than ε₂ in both, and no such range is 0.05 eV wide. Within that stretch it comes nearest at 2.95 eV, where ε is 1.7 + 13i across c and −1.8 + 14i along c.", "The remaining notes are on the crystal's structure and ground state.", "The magnetic order is undecided, since the lowest states are too close to rank with confidence. DFT often gives a metal weak moments that the real one lacks, so this one's may not be real."]}, "run_times": {"this_property": ["r²SCAN single point with independent-particle optics (9 atoms, 686 k-points, 131 bands, k·p interpolation between the k-points, spin-polarised): 3.3 min on 4 vCPUs (AMD EPYC)."]}}